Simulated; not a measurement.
{"formula": "SrSeF", "space_group": "Immm", "property": "optical response and colour of a metal", "method": {"name": "r²SCAN", "program": "dft", "known_error": "In our tests on 21 metals, its reflectance near 633 nm missed the measured one by 4 percentage points in the median, but by 19 to 28 in copper, TiN and AuAl₂, and in an earlier test by 38 in VN."}, "notes": ["The spectrum is that of independent particles, without local fields or spin–orbit coupling. The free electrons' damping isn't calculated, but taken as 0.1 eV. The transitions between bands are smeared by 0.1 eV, and their lifetimes, which would smooth peaks and dips, are left out."], "caution": "Some of these results are doubtful; see the notes after them.", "values": {"unscreened_plasma_energy_of_free_electrons_eV": null, "polarisation_of_plasmon_and_onset": "none, as they are those of the mean ε", "lowest_plasmon_eV": null, "interband_onset_eV": 1.98, "reflectance_percent": {"450 nm": 29, "550 nm": 30, "633 nm": 24, "650 nm": 23}, "permittivity_at_633_nm": {"ε1": 14, "ε2": 0.47}, "interband_ε2": {"0.5 eV": 0.0, "0.75 eV": 0.0, "1 eV": 0.0, "1.25 eV": 0.0, "1.5 eV": 0.0, "2 eV": 1.5, "3 eV": 2.6, "5 eV": 2.7}, "colour_CIELAB": {"L*": 61, "a*": -6, "b*": -1, "C*": 6}, "sunlight_absorbed_by_an_opaque_piece_percent": 78, "daylight_through_a_10_nm_film_percent": 75, "width_of_hyperbolic_range_eV": 0.0, "absorption_of_a_small_sphere_in_water_um2_per_um3": {"400 to 700 nm": 4.3, "700 to 1350 nm": 0.02}, "mean_interband_ε2_from_800_to_2500_nm": 0.0}, "structure": {"cell": {"a": 4.136, "b": 5.139, "c": 12.513}, "sites": [["Sr", "4i", 0, 0, 0.3383], ["Se", "4g", 0, 0.2296, 0], ["F", "4j", 0.5, 0, 0.2319]], "relaxed_in": "r²SCAN", "starting_structure": "a calculated one from the Alexandria database"}, "ground_state": {"method": "r²SCAN", "program": "dft", "energy_above_hull_meV_per_atom": 111, "magnetic_order": "none"}, "notes_on_the_results": {"notes": ["A reflectance is a flat surface's at normal incidence, and the colour is that of its mirror reflection in daylight. They and ε are means over polarisations. The film is free-standing, and the sunlight is AM1.5G. The sphere is far smaller than the wavelength, and a value for a range is a mean over photon energy.", "The crystal is so anisotropic that the film is calculated from the whole tensor of ε, and not from its mean. The film's value is the daylight that passes through flat grains which are much wider than the wavelength, averaged over all their orientations, for unpolarised light that falls face on. A single crystal 10 nm thick would pass 53 to 97%, depending on its orientation. A film whose grains are far smaller than its thickness would pass 55%, by Bruggeman's effective medium. We haven't tested either model of the grains against a measured film, and grains of a size between them can give a value outside both.", "In this method it is a semimetal, whose few free carriers depend on how the Fermi level is smeared. Their plasma energy comes out about 0.8 eV (0.4 along a, 1.3 along b and 0.1 along c), which is too rough to count as a value, and the plasmon gets none either.", "Up to 8 eV, the mean ε₂ of the transitions between bands has local peaks of 21 at 2.2 eV and 5.7 at 6.8 eV. It first reaches 1 at 1.98 eV.", "At 633 nm, by axis, ε is 4.0 + 0.01i along a, 35 + 1.4i along b and 3.8 + 0.00i along c. Depending on the polarisation, it reflects 11% along a, 51% along b and 10% along c, a contrast of 40 points by the unrounded values.", "Between 0.5 and 5 eV, a small sphere of it in water absorbs with its most prominent peak at 3.63 eV, where its cross-section for each volume is 35 μm² per μm³ and ε is −2.3 + 3.2i for the polarisation that absorbs most. The sphere's plasmon needs ε₁ near −3.5 and a small ε₂.", "From 2.28 eV to 4.11 eV, ε₁ is negative for one polarisation and positive for another, and that is the widest of several such stretches. But to count as hyperbolic it has to be larger in size than ε₂ in both, and no such range is 0.05 eV wide. Within that stretch it comes nearest at 3.16 eV, where ε is 4.5 + 0.10i along a, −5.3 + 6.0i along b and 4.2 + 0.02i along c.", "The remaining notes are on the crystal's structure and ground state.", "The ground state's bands, in r²SCAN, touch or overlap only slightly, and that functional can close a real gap."]}, "run_times": {"this_property": ["r²SCAN single point with independent-particle optics (6 atoms, 480 k-points, 240-point k-mesh for the optics, 82 bands, k·p interpolation between the k-points): 60 s on 4 vCPUs (AMD EPYC)."]}}